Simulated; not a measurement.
{"formula": "C21H15FO", "space_group": "C2", "property": "Bader charges", "method": {"name": "r²SCAN+rVV10, with Bader's analysis of the density", "program": "our DFT code", "known_error": "In our tests on over 100 crystals, our DFT code's and VASP's mean charges of an element differed by 0.01 e in the median, and by about 0.3 e at most, in perchlorates, where our DFT code's match a calculation with all the electrons."}, "notes": ["Sites are numbered by element in the order of the structure's list, and are given only where an element's atoms differ by 0.05 e or more.", "A Bader charge is not an oxidation state: in a salt it's usually smaller, and in an alloy it also counts how the atoms share the space.", "Our own script averages the atoms' charges, and gives any maximum of the density on a bond between two like atoms of a non-metal or metalloid to those atoms.", "The remaining notes are on the crystal's structure and ground state.", "In a crystal of molecules, the gap in r²SCAN+rVV10 was typically 35 to 45% narrower than by G₀W₀ in our tests."], "values": {"mean_charges_e": {"C": 0.02, "H": 0.1, "O": -1.18, "F": -0.69}, "charges_of_unlike_sites_e": {"C1": 0.0, "C2": -0.04, "C3": -0.04, "C4": -0.03, "C5": 0.45, "C6": -0.04, "C7": -0.05, "C8": -0.03, "C9": -0.03, "C10": -0.02, "C11": 0.01, "C12": -0.03, "C13": -0.03, "C14": -0.05, "C15": 0.53, "C16": -0.05, "C17": -0.05, "C18": -0.01, "C19": -0.04, "C20": -0.05, "C21": -0.05, "H1": 0.08, "H2": 0.07, "H3": 0.07, "H4": 0.05, "H5": 0.05, "H6": 0.06, "H7": 0.06, "H8": 0.11, "H9": 0.05, "H10": 0.04, "H11": 0.06, "H12": 0.05, "H13": 0.07, "H14": 0.07, "H15": 0.63}, "mean_basin_volumes_Å3": {"C": 10.7, "H": 6.3, "O": 15.8, "F": 16.9}}, "structure": {"cell": {"a": 27.5, "b": 5.202, "c": 10.883, "beta": 109.72}, "sites": [["C", "4c", 0.0427, -0.0208, 0.2211], ["C", "4c", 0.0505, 0.3936, 0.6639], ["C", "4c", 0.0505, 0.4843, 0.784], ["C", "4c", 0.0569, 0.8938, 0.35], ["C", "4c", 0.0766, 0.1302, 0.1834], ["C", "4c", 0.0789, 0.7033, 0.8376], ["C", "4c", 0.0781, 0.5223, 0.5969], ["C", "4c", 0.1055, 0.9585, 0.4365], ["C", "4c", 0.1067, 0.8316, 0.7714], ["C", "4c", 0.1065, 0.744, 0.6494], ["C", "4c", 0.1245, 0.2067, 0.2683], ["C", "4c", 0.1324, 0.8913, 0.5744], ["C", "4c", 0.1379, 0.1176, 0.3946], ["C", "4c", 0.1806, 1, 0.6153], ["C", "4c", 0.1862, 0.1704, 0.5072], ["C", "4c", 0.1875, 0.4095, 0.0406], ["C", "4c", 0.1927, 0.6249, 0.1196], ["C", "4c", 0.2241, 0.9709, 0.7361], ["C", "4c", 0.2264, 0.2253, 0.0729], ["C", "4c", 0.2301, 0.7547, 0.8172], ["C", "4c", 0.2361, 0.6549, 0.23], ["H", "4c", 0.0056, 0.9297, 0.1502], ["H", "4c", 0.0285, 0.3855, 0.8355], ["H", "4c", 0.03, 0.777, 0.3794], ["H", "4c", 0.0289, 0.2215, 0.6224], ["H", "4c", 0.0792, 0.7745, 0.9316], ["H", "4c", 0.078, 0.4495, 0.5034], ["H", "4c", 0.1283, 1.0038, 0.8124], ["H", "4c", 0.1498, 0.3275, 0.2355], ["H", "4c", 0.1534, 0.3857, 0.955], ["H", "4c", 0.1629, 0.7714, 0.0961], ["H", "4c", 0.1859, 0.3729, 0.5369], ["H", "4c", 0.2007, 0.6063, 0.7929], ["H", "4c", 0.2229, 0.0568, 0.0122], ["H", "4c", 0.2389, 0.8245, 0.2896], ["H", "4c", 0.2497, 0.2904, 0.4861], ["O", "4c", 0.232, 0.1251, 0.4773], ["F", "4c", 0.0623, 0.2081, 0.0574]], "relaxed_in": "r²SCAN+rVV10", "starting_structure": "a measured one from the Crystallography Open Database"}, "ground_state": {"method": "r²SCAN+rVV10", "program": "our DFT code", "energy_above_hull_meV_per_atom": 203, "magnetic_order": "none"}, "notes_on_the_results": {"notes": ["The basins leave out 4% of the cell, where the density is under 0.001 electrons per bohr³.", "The remaining notes are on the crystal's structure and ground state.", "Its volume ends 6% smaller than in the measured structure from which it began. The calculation leaves out thermal and zero-point expansion."]}, "run_times": {"this_property": ["Our DFT code, r²SCAN+rVV10 single point with Bader charges (76 atoms, 60 k-points): 97 s on 16 vCPUs (Intel Xeon)."]}}